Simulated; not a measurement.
{"formula": "WPd4Pt4", "space_group": "I4/mmm", "property": "optical response and colour of a metal", "method": {"name": "r²SCAN", "program": "dft", "known_error": "In our tests on 21 metals, its reflectance near 633 nm missed the measured one by 4 percentage points in the median, but by 19 to 28 in copper, TiN and AuAl₂, and in an earlier test by 38 in VN."}, "notes": ["The spectrum is that of independent particles, without local fields or spin–orbit coupling. The free electrons' damping isn't calculated, but taken as 0.1 eV. The transitions between bands are smeared by 0.1 eV, and their lifetimes, which would smooth peaks and dips, are left out.", "A reflectance is a flat surface's at normal incidence, and the colour is that of its mirror reflection in daylight. They and ε are means over polarisations. The film is free-standing and has that mean ε, and the sunlight is AM1.5G. The sphere is far smaller than the wavelength, and a value for a range is a mean over photon energy.", "The lowest plasmon is taken as the first energy at which ε₁ rises through zero with an ε₂ under 2, or under 5 if that zero is sharp."], "structure": {"cell": {"a": 8.328, "c": 3.916}, "sites": [["W", "2a", 0, 0, 0], ["Pd", "8i", 0.3292, 0, 0], ["Pt", "8h", 0.3384, 0.3384, 0]], "relaxed_in": "r²SCAN", "starting_structure": "a calculated one from the Alexandria database"}, "values": {"unscreened_plasma_energy_of_free_electrons_eV": 4.82, "least_unscreened_plasma_energy_over_polarisations_eV": 4.46, "polarisation_of_plasmon_and_onset": "across c", "lowest_plasmon_eV": null, "interband_onset_eV": null, "reflectance_percent": {"450 nm": 70, "550 nm": 69, "633 nm": 70, "650 nm": 70}, "permittivity_at_633_nm": {"ε1": -13, "ε2": 40}, "interband_ε2": {"0.5 eV": 80, "0.75 eV": 63, "1 eV": 57, "1.25 eV": 57, "1.5 eV": 56, "2 eV": 38, "3 eV": 17, "5 eV": 5.6}, "plasmonic_quality_−ε1/ε2_at_633_nm": 0.32, "colour_CIELAB": {"L*": 87, "a*": 0, "b*": -1, "C*": 1}, "sunlight_absorbed_by_an_opaque_piece_percent": 30, "daylight_through_a_10_nm_film_percent": 10, "width_of_hyperbolic_range_eV": 0.0, "absorption_of_a_small_sphere_in_water_um2_per_um3": {"400 to 700 nm": 8.5, "700 to 1350 nm": 2.6}, "mean_interband_ε2_from_800_to_2500_nm": 60}, "ground_state": {"method": "r²SCAN", "program": "dft", "energy_above_hull_meV_per_atom": 0, "magnetic_order": "none"}, "notes_on_the_results": {"notes": ["The free electrons' plasma energy is 4.82 eV (5.0 across c and 4.5 along c). The plasmon is given for light polarised across c, where the crystal conducts best. That polarisation's ε₁ first rises through zero at 1.07 eV, but with an ε₂ of 56 that is too damped to count as a plasmon. That polarisation has no plasmon up to 24 eV.", "For light polarised across c, the ε₂ of the transitions between bands is already over 1 at 0.3 eV, the lowest energy that is looked at, so no onset is given.", "At 633 nm, depending on the polarisation, it reflects 71% across c and 68% along c, a contrast of 3 points.", "The absorption of a small sphere of it in water has no strong, clear peak between 0.5 and 5 eV, but rises to 94 μm² per μm³ by 5 eV. The sphere's plasmon needs ε₁ near −3.5 and a small ε₂.", "From 7.56 eV to 7.86 eV, ε₁ is negative for one polarisation and positive for another, and that is the widest of several such stretches. But to count as hyperbolic it has to be larger in size than ε₂ in both, and no such range is 0.05 eV wide. Within that stretch it comes nearest at 7.72 eV, where ε is −0.08 + 3.4i across c and 0.05 + 3.8i along c."]}, "run_times": {"this_property": ["r²SCAN single point with independent-particle optics (9 atoms, 648 k-points, 168 bands, k·p interpolation between the k-points): 2.2 min on 4 vCPUs (AMD EPYC)."]}}